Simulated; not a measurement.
{"formula": "Ac2NSBr", "space_group": "C2/m", "property": "electric field gradients and quadrupole couplings", "method": {"name": "r²SCAN+rVV10", "program": "dft", "known_error": "In our tests on 74 crystals, 83 quadrupole couplings of various elements lay typically 10% from the measured ones, and within 25% four times in five, though small ones can be far off."}, "notes": ["The gradients are for atoms at rest. Vzz is the tensor's principal value of largest size. A coupling is the size of eQVzz/h, for the isotope's tabulated quadrupole moment Q (Stone, IAEA, INDC(NDS)-0833, 2021). A site's number counts its element's sites in the structure's order.", "We haven't compared a gradient at Ac1 and Ac2 with measurement, so the known error doesn't cover it.", "The values leave out spin–orbit coupling.", "The remaining notes are on the crystal's structure and ground state.", "The gap in r²SCAN+rVV10 is typically 20 to 30% too narrow, by our tests."], "structure": {"cell": {"a": 16.102, "b": 4.218, "c": 9.346, "beta": 117.44}, "sites": [["Ac", "4i", 0.1148, 0, 0.1907], ["Ac", "4i", 0.3876, 0, 0.183], ["N", "4i", 0.0547, 0, 0.8951], ["S", "4i", 0.2608, 0, 0.8285], ["Br", "4i", 0.391, 0, 0.5468]], "relaxed_in": "r²SCAN+rVV10", "starting_structure": "a calculated one from the Alexandria database"}, "values": {"sites": {"Ac1": {"Vzz_1e21_V_per_m2": -32.0, "asymmetry": 0.64}, "Ac2": {"Vzz_1e21_V_per_m2": -29.3, "asymmetry": 0.73}, "N": {"Vzz_1e21_V_per_m2": 1.54, "asymmetry": 0.34, "isotope": "14N", "quadrupole_coupling_size_MHz": 0.76, "highest_NQR_line_MHz": 0.635}, "S": {"Vzz_1e21_V_per_m2": 2.07, "asymmetry": 0.29, "isotope": "33S", "quadrupole_coupling_size_MHz": 3.47, "highest_NQR_line_MHz": 1.76}, "Br": {"Vzz_1e21_V_per_m2": 7.18, "asymmetry": 0.79, "Vzz_axis": "towards a neighbouring Ac", "isotope": "79Br", "quadrupole_coupling_size_MHz": 53.6, "highest_NQR_line_MHz": 29.5}}}, "ground_state": {"method": "r²SCAN+rVV10", "program": "dft", "energy_above_hull_meV_per_atom": 23, "magnetic_order": "none"}, "notes_on_the_results": {"notes": ["By Löwdin's projections, Br's p orbital along the axis of Vzz holds 1.72 electrons, and the two across it 1.79 each on average. These counts move charge from anions to cations, so they compare only between sites with like neighbours, and to about 0.03 electron. In our tests an imbalance of under 0.2 electron followed the gradient poorly."]}, "run_times": {"this_property": ["r²SCAN+rVV10 single point with electric field gradients (10 atoms, 144 k-points): 9 s on 16 vCPUs (AMD EPYC).", "r²SCAN+rVV10 single point (10 atoms, 144 k-points): 22 s on 16 vCPUs (Intel Xeon).", "Together these used 8.3 vCPU-minutes."]}}